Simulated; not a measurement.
{"material": "amorphous SiO₂/largely crystalline HfO₂ with an oxide layer of 75% Tc and 25% Nb", "family": "dipole layers between amorphous silica and largely crystalline hafnia", "design": {"dopant": "Nb", "codopant": "Tc", "share": 75}, "added_cations_1e14_per_cm2": {"Nb": 1.81, "Tc": 5.44}, "method": "Learned potentials made this structure. NEP89 quenched the two films, and PET-MAD relaxed them, and then, with every mass set to 25 u, melted the middle of the stack at 5000 K, held it at 3200 K for 4.5 ps, cooled it to 1400 K in 9 ps and then to 100 K, and relaxed it. r²SCAN at 500 eV (PAW, Γ point, dipole correction) then relaxed it for up to 12 steps, towards 0.12 eV/Å. Atoms tagged 0 stayed where the potentials put them, and those tagged 2 moved as one body. The undoped stacks' and crystalline oxides' values were calculated beforehand in the DFT code, with the same PAW files. A threshold shift is the vacuum step of a blank, which is the same stack with a layer of HfO₂, less this stack's. In trials with Tc alone, no chain of bonds joined the silica to the hafnia in 8 of 11 cells. The shift of such a cell is that of two separate faces with the oxide between them, and not of a bonded gate stack.", "check_against_measurements": "This method missed its check: for six elements, differences between mean shifts were 0.32 V off, where 0.25 was allowed and predicting no change gives 0.44. That supports a large change's direction, and not its size. The other quantities are unchecked. No measured shift was compared for Nb. No measured shift was compared for Tc.", "limits": "There is no silicon channel, gate metal or fixed charge, and the layer was put at the interface by hand. The potentials have no explicit long-range electrostatics. PET-MAD's energies favour large dipoles more than r²SCAN's do, so it probably exaggerates differences between layers. The slab's free faces can set its gap. The melt's height is fixed by an assumed volume for each oxide, which the added thickness mostly repeats.", "note": "This is one small glass. Its step scatters from glass to glass by 0.6 to 1.2 V, depending on the layer, so only the mean of many is a prediction. A state's shares are as the DFT code divides it among the atoms, and another division would give other shares.", "zero_of_the_shifts": "The blank only adds HfO₂ to HfO₂, which should shift nothing, yet its vacuum step lies 0.26 ± 0.05 V from that of the stack with no layer, for an unknown cause. So the zero of these shifts is unsure by about that much, and those from the blank were mostly more negative than the measured ones.", "left_out_of_the_mean_because": "the gap was under 0.2 eV", "r2SCAN": {"vacuum_step_hafnia_less_silica_eV": -2.994, "slab_gap_eV": 0.029, "highest_filled_state_shares": {"Si": 0.05, "O": 0.95, "Hf": 0.0, "Tc": 0.0, "Nb": 0.0}, "lowest_empty_state_shares": {"Si": 0.01, "O": 0.47, "Hf": 0.01, "Tc": 0.49, "Nb": 0.02}, "threshold_shift_V": 0.852, "largest_force_left_eV_per_angstrom": 0.117, "dopants": {"Nb": {"effective_coordination_number": 4.43, "oxygen_bond_angstrom": 1.919, "share_of_its_oxygens_on_Si": 0.0, "share_of_its_oxygens_on_Hf": 0.82}, "Tc": {"effective_coordination_number": 3.84, "oxygen_bond_angstrom": 1.712, "share_of_its_oxygens_on_Si": 0.17, "share_of_its_oxygens_on_Hf": 0.21}}, "Si_O_Si_bridges": 46, "oxygens_on_one_Si": 5, "O_O_bonds": 0}, "structure_from_the_learned_potentials": {"cell_angstrom": [10.5, 10.5, 32.0], "elements": "Si Si O O O Si O Si Si O O Si O O Si O O O O O O Si O O Si Si Si Si O O O Si O O O O Si O Si O O O O O Si O O O Si O O Si O Si O O Si O O O Si O Si O O O O O Si O Si O Hf O Hf O O O O O O O O O Hf Hf Hf Hf O O O O O O O Hf Hf Hf O O O O O Hf Hf O O O O Hf O Hf O O O Hf O Hf Hf O Hf O O Hf O O O O Hf Hf Hf O Hf O O O O O Hf O Hf O O O O O O O Tc O O Nb O O O Tc Tc O Tc Nb O O O O Tc Tc O O O O O O O O O O O O", "tags": "1101001110111000010010110100001001100010000000110111110001011111001110111111111111212121212221121122212222212222121221221212122121211121211112221111111111111111111111111111111111", "positions_angstrom": [[9.164, 9.541, 16.595], [5.426, 7.878, 10.085], [6.332, 1.3, 5.313], [4.912, 3.039, 11.568], [5.314, 8.679, 8.52], [4.929, 1.329, 6.167], [3.243, 2.928, 13.563], [7.795, 5.441, 9.803], [3.534, 9.942, 11.257], [9.841, 3.925, 7.04], [6.869, 4.976, 11.057], [9.185, 9.612, 13.496], [9.334, 6.036, 10.04], [1.359, 10.039, 5.56], [8.41, 9.022, 7.507], [3.289, 8.158, 5.74], [5.456, 6.79, 6.536], [8.885, 8.02, 17.257], [3.045, 9.826, 7.753], [9.927, 9.384, 7.078], [4.473, 6.492, 10.115], [8.284, 3.799, 7.502], [2.213, 2.536, 11.152], [5.85, 4.49, 19.14], [10.483, 0.13, 6.205], [0.622, 8.65, 11.742], [7.74, 1.018, 6.087], [6.879, 6.454, 7.231], [4.402, 2.863, 6.247], [0.426, 1.409, 7.075], [7.856, 0.262, 10.928], [3.821, 6.833, 6.519], [3.861, 0.31, 5.476], [1.352, 7.213, 17.644], [10.038, 1.86, 11.219], [8.003, 7.577, 6.902], [0.567, 2.962, 7.466], [3.082, 6.84, 7.997], [0.661, 2.886, 10.696], [7.867, 2.301, 7.074], [8.279, 9.181, 9.099], [9.19, 0.723, 5.334], [6.716, 6.516, 8.85], [3.444, 5.372, 5.892], [4.472, 10.071, 8.526], [1.948, 3.514, 6.892], [8.968, 0.714, 13.272], [3.957, 0.224, 9.901], [2.856, 9.693, 6.122], [0.283, 4.331, 11.361], [7.568, 2.615, 11.994], [3.329, 5.805, 9.181], [4.566, 8.719, 11.243], [8.599, 1.365, 11.82], [8.104, 3.951, 9.093], [0.556, 2.949, 9.084], [3.469, 4.04, 6.842], [2.035, 9.35, 11.342], [7.447, 10.14, 6.869], [0.251, 9.149, 13.263], [6.384, 3.688, 11.946], [3.71, 0.678, 12.329], [0.402, 5.792, 10.669], [0.733, 7.011, 11.672], [3.98, 4.497, 8.347], [5.157, 0.792, 7.7], [1.813, 5.61, 9.793], [8.257, 8.787, 12.502], [3.54, 2.277, 12.058], [7.414, 4.981, 6.806], [8.233, 9.128, 10.776], [9.952, 9.066, 10.742], [7.742, 6.382, 22.555], [5.124, 7.184, 20.576], [7.587, 1.189, 22.586], [6.503, 6.977, 14.553], [3.764, 0.939, 18.347], [6.208, 4.3, 13.463], [2.58, 1.125, 15.747], [0.699, 10.384, 21.06], [5.917, 5.27, 22.837], [9.324, 2.503, 22.916], [2.401, 9.471, 26.678], [7.802, 7.908, 21.121], [2.398, 2.787, 25.153], [2.609, 3.625, 21.347], [5.898, 8.036, 25.158], [8.335, 1.036, 19.175], [4.149, 6.632, 24.672], [5.948, 2.546, 23.036], [9.4, 9.467, 26.683], [7.648, 9.154, 24.866], [2.398, 1.411, 26.625], [9.459, 5.212, 22.769], [9.431, 2.592, 19.383], [4.151, 0.121, 26.25], [2.195, 9.067, 21.293], [9.346, 3.679, 21.135], [2.399, 6.661, 26.628], [0.649, 9.154, 24.863], [0.652, 6.633, 24.672], [2.104, 3.809, 16.072], [0.649, 3.904, 24.86], [5.899, 2.788, 25.153], [7.65, 0.12, 26.251], [2.397, 4.219, 26.679], [7.647, 6.634, 24.672], [0.341, 7.917, 21.093], [4.148, 1.383, 24.669], [7.649, 5.371, 26.252], [0.651, 1.382, 24.667], [9.399, 2.786, 25.152], [9.395, 7.747, 23.073], [5.9, 4.215, 26.682], [5.923, 10.475, 22.791], [4.149, 5.371, 26.254], [7.65, 1.382, 24.668], [6.0, 9.072, 21.262], [0.65, 5.37, 26.251], [9.4, 6.658, 26.626], [0.67, 1.219, 22.572], [4.149, 3.905, 24.865], [2.464, 7.77, 22.907], [9.399, 8.036, 25.157], [2.354, 10.47, 22.847], [4.152, 9.157, 24.862], [9.399, 1.406, 26.621], [9.33, 10.475, 22.661], [2.4, 8.037, 25.156], [4.118, 0.967, 22.601], [0.65, 0.121, 26.249], [5.794, 7.809, 22.935], [4.167, 6.367, 22.503], [2.319, 5.208, 22.626], [5.898, 9.465, 26.687], [2.252, 4.218, 19.334], [9.4, 4.217, 26.68], [4.234, 4.922, 21.026], [5.952, 3.807, 21.391], [10.126, 5.505, 18.144], [0.564, 6.407, 22.539], [5.9, 1.405, 26.62], [7.65, 3.905, 24.863], [5.896, 6.656, 26.628], [7.668, 4.974, 21.032], [2.49, 2.449, 23.055], [7.519, 10.452, 20.866], [0.337, 9.709, 16.756], [5.222, 6.102, 19.085], [0.551, 2.324, 14.385], [5.739, 9.525, 19.049], [9.383, 9.168, 21.214], [4.818, 5.214, 15.79], [4.087, 9.808, 21.158], [0.765, 2.75, 21.257], [2.107, 2.541, 14.963], [1.805, 8.894, 17.432], [4.126, 6.299, 13.37], [5.404, 5.733, 14.295], [1.469, 5.83, 19.267], [7.867, 5.378, 16.595], [5.472, 0.023, 16.421], [6.896, 8.035, 10.732], [2.243, 9.36, 19.024], [5.323, 0.4, 18.044], [9.251, 6.275, 16.837], [3.744, 6.144, 18.249], [6.454, 1.678, 18.505], [8.838, 9.326, 15.062], [10.147, 6.205, 15.434], [4.222, 2.356, 21.109], [8.448, 0.266, 17.29], [3.115, 8.924, 16.412], [7.524, 2.448, 20.988], [0.269, 5.312, 20.658], [6.294, 6.957, 18.133], [9.396, 9.758, 19.472], [2.436, 6.96, 20.346]]}, "structure_after_r2SCAN": {"cell_angstrom": [10.5, 10.5, 32.0], "elements": "Si Si O O O Si O Si Si O O Si O O Si O O O O O O Si O O Si Si Si Si O O O Si O O O O Si O Si O O O O O Si O O O Si O O Si O Si O O Si O O O Si O Si O O O O O Si O Si O Hf O Hf O O O O O O O O O Hf Hf Hf Hf O O O O O O O Hf Hf Hf O O O O O Hf Hf O O O O Hf O Hf O O O Hf O Hf Hf O Hf O O Hf O O O O Hf Hf Hf O Hf O O O O O Hf O Hf O O O O O O O Tc O O Nb O O O Tc Tc O Tc Nb O O O O Tc Tc O O O O O O O O O O O O", "tags": "1101001110111000010010110100001001100010000000110111110001011111001110111111111111212121212221121122212222212222121221221212122121211121211112221111111111111111111111111111111111", "positions_angstrom": [[9.139, 9.135, 16.572], [5.41, 7.882, 10.067], [6.332, 1.3, 5.313], [4.903, 3.038, 11.591], [5.314, 8.679, 8.52], [4.929, 1.329, 6.167], [3.218, 2.935, 13.582], [7.789, 5.433, 9.793], [3.547, 9.95, 11.255], [9.841, 3.925, 7.04], [6.867, 4.959, 11.053], [9.214, 9.565, 13.477], [9.321, 6.041, 10.037], [1.359, 10.039, 5.56], [8.41, 9.022, 7.507], [3.289, 8.158, 5.74], [5.456, 6.79, 6.536], [8.811, 7.559, 17.078], [3.045, 9.826, 7.753], [9.927, 9.384, 7.078], [4.469, 6.49, 10.117], [8.284, 3.799, 7.502], [2.199, 2.54, 11.17], [5.736, 3.807, 19.273], [10.483, 0.13, 6.205], [0.646, 8.65, 11.704], [7.74, 1.018, 6.087], [6.879, 6.454, 7.231], [4.402, 2.863, 6.247], [0.426, 1.409, 7.075], [7.859, 0.264, 10.955], [3.821, 6.833, 6.519], [3.861, 0.31, 5.476], [1.32, 6.722, 17.707], [10.038, 1.864, 11.252], [8.003, 7.577, 6.902], [0.567, 2.962, 7.466], [3.082, 6.84, 7.997], [0.652, 2.89, 10.692], [7.867, 2.301, 7.074], [8.279, 9.181, 9.099], [9.19, 0.723, 5.334], [6.716, 6.516, 8.85], [3.444, 5.372, 5.892], [4.472, 10.071, 8.526], [1.948, 3.514, 6.892], [8.972, 0.668, 13.296], [3.972, 0.231, 9.904], [2.856, 9.693, 6.122], [0.276, 4.338, 11.352], [7.561, 2.602, 12.05], [3.328, 5.8, 9.172], [4.575, 8.719, 11.25], [8.607, 1.363, 11.852], [8.104, 3.951, 9.093], [0.556, 2.949, 9.084], [3.469, 4.04, 6.842], [2.047, 9.36, 11.312], [7.447, 10.14, 6.869], [0.275, 9.131, 13.231], [6.382, 3.68, 11.942], [3.702, 0.681, 12.338], [0.396, 5.789, 10.641], [0.726, 7.016, 11.639], [3.98, 4.497, 8.347], [5.157, 0.792, 7.7], [1.81, 5.601, 9.778], [8.282, 8.744, 12.478], [3.524, 2.276, 12.069], [7.414, 4.981, 6.806], [8.238, 9.14, 10.775], [9.955, 9.104, 10.737], [7.633, 5.75, 22.647], [5.03, 6.543, 20.666], [7.476, 0.543, 22.677], [6.332, 6.812, 14.923], [3.66, 0.304, 18.226], [6.206, 4.319, 13.46], [2.181, 1.252, 15.685], [0.595, 9.795, 21.15], [5.808, 4.614, 22.944], [9.218, 1.854, 23.01], [2.298, 8.803, 26.769], [7.701, 7.284, 21.221], [2.296, 2.119, 25.244], [2.514, 2.998, 21.407], [5.796, 7.368, 25.25], [8.239, 0.444, 19.27], [4.047, 5.965, 24.764], [5.837, 1.885, 23.126], [9.298, 8.8, 26.774], [7.546, 8.487, 24.957], [2.296, 0.743, 26.716], [9.367, 4.566, 22.858], [9.346, 1.986, 19.482], [4.049, -0.546, 26.341], [2.083, 8.462, 21.39], [9.235, 3.063, 21.222], [2.297, 5.994, 26.719], [0.547, 8.487, 24.954], [0.55, 5.966, 24.763], [2.111, 3.976, 16.073], [0.546, 3.237, 24.951], [5.797, 2.12, 25.244], [7.548, -0.547, 26.342], [2.294, 3.552, 26.77], [7.545, 5.967, 24.763], [0.251, 7.322, 21.227], [4.046, 0.716, 24.76], [7.547, 4.703, 26.343], [0.549, 0.715, 24.758], [9.297, 2.119, 25.244], [9.282, 7.092, 23.169], [5.798, 3.548, 26.773], [5.826, 9.818, 22.887], [4.046, 4.703, 26.345], [7.548, 0.715, 24.759], [5.893, 8.441, 21.337], [0.548, 4.703, 26.342], [9.297, 5.99, 26.717], [0.569, 0.61, 22.66], [4.047, 3.237, 24.956], [2.378, 7.121, 22.98], [9.297, 7.369, 25.248], [2.243, 9.833, 22.95], [4.05, 8.49, 24.952], [9.297, 0.739, 26.712], [9.214, 9.829, 22.747], [2.298, 7.37, 25.247], [4.019, 0.321, 22.69], [0.548, -0.546, 26.34], [5.702, 7.156, 23.022], [4.076, 5.726, 22.598], [2.19, 4.572, 22.683], [5.796, 8.797, 26.778], [2.141, 3.634, 19.415], [9.298, 3.55, 26.771], [4.131, 4.291, 21.13], [5.843, 3.163, 21.487], [10.009, 5.052, 18.074], [0.457, 5.768, 22.622], [5.798, 0.737, 26.711], [7.548, 3.237, 24.954], [5.794, 5.988, 26.719], [7.553, 4.356, 21.135], [2.393, 1.808, 23.13], [7.397, 9.828, 20.942], [0.299, 9.256, 16.868], [5.198, 5.451, 19.178], [0.429, 2.794, 14.267], [5.584, 8.878, 19.123], [9.271, 8.548, 21.289], [5.02, 4.657, 16.02], [3.985, 9.182, 21.264], [0.652, 2.176, 21.371], [1.97, 2.74, 14.923], [1.74, 8.407, 17.544], [3.91, 6.023, 13.922], [5.354, 5.482, 14.584], [1.324, 5.227, 19.302], [7.931, 4.912, 16.292], [5.533, -0.663, 16.48], [6.897, 8.059, 10.707], [2.124, 8.85, 19.156], [5.236, -0.257, 18.072], [9.256, 5.831, 16.694], [3.756, 5.548, 18.309], [6.327, 1.017, 18.628], [8.891, 9.166, 15.025], [10.283, 5.825, 15.388], [4.122, 1.714, 21.195], [8.39, -0.239, 17.385], [3.066, 8.499, 16.547], [7.43, 1.821, 21.085], [0.092, 4.752, 20.671], [6.35, 6.259, 18.281], [9.29, 9.142, 19.556], [2.304, 6.363, 20.342]]}, "run_times": ["melt and quench of 2 cells with the learned potential PET-MAD, 64 runs (178 atoms): 2,289 to 5,426 s each on 4 vCPUs (AMD EPYC, Intel Xeon).", "r²SCAN relaxation, 127 runs (178 atoms): 216 to 880 s each on 16 vCPUs (AMD EPYC, Intel Xeon).", "HSE06 single point, 4 runs (178 atoms): 954 to 1,669 s each on 16 vCPUs (AMD EPYC, Intel Xeon)."]}